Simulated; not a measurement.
{"material": "amorphous SiO₂/largely crystalline HfO₂ with an oxide layer of 50% Ce and 50% Sn", "family": "dipole layers between amorphous silica and largely crystalline hafnia", "design": {"dopant": "Sn", "codopant": "Ce", "share": 50}, "added_cations_1e14_per_cm2": {"Ce": 3.63, "Sn": 3.63}, "method": "Learned potentials made this structure. NEP89 quenched the two films, and PET-MAD relaxed them, and then, with every mass set to 25 u, melted the middle of the stack at 5000 K, held it at 3200 K for 4.5 ps, cooled it to 1400 K in 9 ps and then to 100 K, and relaxed it. r²SCAN at 500 eV (PAW, Γ point, dipole correction) then relaxed it for up to 12 steps, towards 0.12 eV/Å. Atoms tagged 0 stayed where the potentials put them, and those tagged 2 moved as one body. The undoped stacks' and crystalline oxides' values were calculated beforehand in the DFT code, with the same PAW files. A threshold shift is the vacuum step of a blank, which is the same stack with a layer of HfO₂, less this stack's.", "check_against_measurements": "This method missed its check: for six elements, differences between mean shifts were 0.32 V off, where 0.25 was allowed and predicting no change gives 0.44. That supports a large change's direction, and not its size. The other quantities are unchecked. No measured shift was compared for Ce. No measured shift was compared for Sn.", "limits": "There is no silicon channel, gate metal or fixed charge, and the layer was put at the interface by hand. The potentials have no explicit long-range electrostatics. PET-MAD's energies favour large dipoles more than r²SCAN's do, so it probably exaggerates differences between layers. The slab's free faces can set its gap. The melt's height is fixed by an assumed volume for each oxide, which the added thickness mostly repeats.", "note": "This is one small glass. Its step scatters from glass to glass by 0.6 to 1.2 V, depending on the layer, so only the mean of many is a prediction. A state's shares are as the DFT code divides it among the atoms, and another division would give other shares.", "zero_of_the_shifts": "The blank only adds HfO₂ to HfO₂, which should shift nothing, yet its vacuum step lies 0.26 ± 0.05 V from that of the stack with no layer, for an unknown cause. So the zero of these shifts is unsure by about that much, and those from the blank were mostly more negative than the measured ones.", "threshold_shift_of_all_cells_V": {"mean": -0.331, "standard_error": 0.055, "cells": 119, "mean_from_the_stack_with_no_layer": -0.073}, "r2SCAN": {"vacuum_step_hafnia_less_silica_eV": -0.554, "slab_gap_eV": 0.749, "highest_filled_state_shares": {"Si": 0.0, "O": 0.95, "Hf": 0.05, "Sn": 0.0, "Ce": 0.0}, "lowest_empty_state_shares": {"Si": 0.0, "O": 0.03, "Hf": 0.0, "Sn": 0.0, "Ce": 0.97}, "threshold_shift_V": -0.408, "largest_force_left_eV_per_angstrom": 0.106, "dopants": {"Ce": {"effective_coordination_number": 4.63, "oxygen_bond_angstrom": 2.214, "share_of_its_oxygens_on_Si": 0.39, "share_of_its_oxygens_on_Hf": 0.56}, "Sn": {"effective_coordination_number": 4.53, "oxygen_bond_angstrom": 1.986, "share_of_its_oxygens_on_Si": 0.38, "share_of_its_oxygens_on_Hf": 0.38}}, "Si_O_Si_bridges": 40, "oxygens_on_one_Si": 16, "O_O_bonds": 0}, "structure_from_the_learned_potentials": {"cell_angstrom": [10.5, 10.5, 29.0], "elements": "Si O Si O O Si Si O Si O O O O Si O Si O O O O Si O Si O O Si Si Si O O O O Si O O Si O O O Si O O O Si O Si O O O O O O O Si Si O O O O O O O Si Si Si O Si O O Si O O Hf Hf Hf Hf Hf O O O Hf Hf O Hf Hf O O O O O O Hf O O O O O O Hf Hf O Hf O O O O O O Hf O O O Hf O Hf O Hf Hf O O O O O Hf O Hf O O O O O Hf Hf O Hf Hf O O O O O O O O Sn Sn Ce O Sn O Sn O O O Ce O O Ce O O O Ce O O O O O O", "tags": "111100101001000000000101111000010101001010100010101100110001111111110011222122222111221121121212111112121112121222121121221212121221122121112122111111111111111111111111", "positions_angstrom": [[7.192, 4.795, 8.856], [8.882, 2.4, 11.396], [9.172, 4.681, 17.838], [9.364, 6.215, 18.318], [0.617, 8.298, 5.501], [5.634, 7.336, 8.181], [9.332, 3.908, 10.969], [6.863, 6.361, 8.631], [2.327, 8.181, 15.245], [8.092, 10.269, 7.577], [0.619, 5.64, 5.637], [5.188, 7.974, 9.562], [3.835, 1.949, 5.011], [0.667, 4.243, 6.467], [4.625, 6.351, 7.355], [8.202, 0.136, 5.983], [4.425, 3.103, 7.252], [7.179, 9.641, 5.171], [0.771, 4.534, 8.065], [8.822, 2.155, 8.211], [4.677, 1.736, 8.09], [6.032, 4.106, 9.793], [8.435, 2.931, 6.844], [0.058, 8.453, 9.565], [8.554, 4.599, 9.729], [5.747, 3.689, 11.348], [4.102, 1.19, 10.904], [1.352, 7.004, 6.097], [7.817, 1.752, 5.86], [5.42, 7.312, 5.009], [9.778, 3.491, 6.144], [10.099, 0.687, 9.6], [3.579, 0.453, 5.654], [10.276, 4.202, 16.761], [2.006, 3.444, 6.034], [4.622, 8.783, 13.415], [9.753, 10.49, 5.502], [1.272, 7.04, 7.73], [5.395, 10.151, 13.09], [5.799, 8.831, 5.575], [4.272, 7.961, 12.028], [2.869, 7.014, 5.548], [4.241, 10.12, 10.638], [7.788, 0.97, 8.626], [6.238, 1.427, 8.414], [0.658, 9.84, 5.999], [0.853, 6.064, 10.131], [2.009, 0.063, 5.444], [7.019, 3.951, 12.284], [0.725, 9.852, 7.608], [7.737, 0.482, 10.182], [0.356, 3.565, 10.489], [3.978, 0.544, 7.232], [3.627, 3.347, 5.856], [4.034, 8.512, 10.525], [1.569, 10.181, 10.587], [5.976, 8.555, 7.168], [4.214, 4.76, 5.258], [7.401, 4.099, 7.367], [3.138, 8.292, 16.634], [9.492, 0.028, 12.205], [3.839, 1.847, 9.457], [1.244, 7.387, 9.309], [1.218, 4.588, 9.578], [9.148, 0.872, 10.898], [1.514, 4.374, 13.213], [0.594, 9.966, 9.275], [9.465, 4.943, 12.208], [4.566, 9.791, 5.093], [4.319, 6.324, 5.753], [7.644, 8.005, 16.429], [2.722, 4.244, 9.978], [6.897, 4.456, 22.459], [9.484, 2.703, 23.558], [4.234, 9.706, 23.55], [9.437, 2.441, 16.158], [9.486, 9.703, 23.555], [8.337, 0.957, 23.983], [5.488, 6.204, 21.974], [2.766, 6.205, 22.17], [1.65, 4.456, 22.461], [2.976, 4.819, 17.751], [0.146, 1.655, 17.728], [0.505, 2.615, 19.719], [9.483, 6.202, 23.557], [5.528, 4.459, 23.934], [9.534, 8.061, 20.004], [9.371, 3.82, 19.226], [0.278, 7.958, 23.924], [2.02, 6.648, 14.857], [4.081, 4.958, 19.293], [1.65, 7.956, 22.454], [2.723, 0.695, 16.49], [8.336, 4.456, 23.985], [0.943, 9.064, 15.215], [0.277, 4.452, 23.931], [2.685, 7.937, 9.82], [1.361, 0.881, 20.349], [8.041, 7.862, 18.584], [3.544, 1.629, 17.989], [7.704, 10.432, 14.746], [6.899, 7.951, 22.455], [1.596, 7.951, 20.35], [2.763, 2.708, 22.174], [6.511, 9.471, 18.164], [2.274, 2.985, 18.669], [9.444, 6.037, 14.568], [0.239, 2.698, 21.976], [0.902, 0.13, 16.581], [8.018, 6.202, 22.164], [6.817, 7.946, 20.308], [5.484, 2.714, 21.974], [6.9, 0.956, 22.456], [2.763, 9.707, 22.162], [10.326, 9.998, 19.834], [5.526, 0.958, 23.922], [2.731, 8.354, 18.611], [5.479, 9.61, 19.85], [8.337, 7.949, 23.983], [7.876, 1.508, 17.08], [8.013, 2.708, 22.169], [3.087, 7.96, 23.981], [6.587, 0.788, 20.346], [4.234, 2.708, 23.56], [9.175, 9.558, 17.935], [1.648, 0.956, 22.456], [3.672, 3.215, 16.591], [3.087, 0.954, 23.981], [5.483, 2.223, 18.126], [0.236, 9.707, 21.97], [5.528, 7.956, 23.927], [5.563, 6.07, 19.851], [6.004, 6.838, 16.059], [3.086, 4.459, 23.991], [4.235, 6.206, 23.56], [0.4, 6.404, 19.853], [5.486, 9.702, 21.967], [6.63, 5.334, 14.948], [0.701, 7.84, 12.555], [1.148, 4.559, 20.337], [0.243, 6.201, 21.977], [9.29, 1.228, 19.949], [0.277, 0.951, 23.93], [8.01, 9.703, 22.173], [2.697, 3.682, 11.882], [7.704, 10.048, 16.65], [7.399, 2.493, 19.371], [10.455, 1.149, 15.112], [0.61, 6.101, 13.547], [2.926, 1.694, 11.938], [8.136, 4.797, 13.759], [1.79, 6.444, 18.28], [5.566, 2.123, 14.61], [6.533, 6.5, 18.136], [1.016, 9.826, 12.721], [5.329, 7.905, 14.551], [4.361, 7.819, 19.643], [6.911, 1.183, 13.36], [5.475, 2.02, 11.408], [4.498, 5.612, 16.652], [3.087, 9.04, 14.01], [5.764, 3.44, 16.185], [4.501, 4.39, 12.072], [6.786, 4.489, 20.313], [3.808, 10.289, 18.977], [1.166, 9.584, 18.342], [7.756, 4.084, 17.324], [8.244, 2.987, 14.568]]}, "structure_after_r2SCAN": {"cell_angstrom": [10.5, 10.5, 29.0], "elements": "Si O Si O O Si Si O Si O O O O Si O Si O O O O Si O Si O O Si Si Si O O O O Si O O Si O O O Si O O O Si O Si O O O O O O O Si Si O O O O O O O Si Si Si O Si O O Si O O Hf Hf Hf Hf Hf O O O Hf Hf O Hf Hf O O O O O O Hf O O O O O O Hf Hf O Hf O O O O O O Hf O O O Hf O Hf O Hf Hf O O O O O Hf O Hf O O O O O Hf Hf O Hf Hf O O O O O O O O Sn Sn Ce O Sn O Sn O O O Ce O O Ce O O O Ce O O O O O O", "tags": "111100101001000000000101111000010101001010100010101100110001111111110011222122222111221121121212111112121112121222121121221212121221122121112122111111111111111111111111", "positions_angstrom": [[7.198, 4.795, 8.854], [8.916, 2.412, 11.363], [9.264, 4.481, 17.709], [9.466, 6.009, 18.21], [0.617, 8.298, 5.501], [5.634, 7.336, 8.181], [9.356, 3.927, 10.94], [6.863, 6.361, 8.631], [2.483, 8.014, 15.203], [8.092, 10.269, 7.577], [0.619, 5.64, 5.637], [5.166, 7.987, 9.543], [3.835, 1.949, 5.011], [0.667, 4.243, 6.467], [4.625, 6.351, 7.355], [8.202, 0.136, 5.983], [4.425, 3.103, 7.252], [7.179, 9.641, 5.171], [0.771, 4.534, 8.065], [8.822, 2.155, 8.211], [4.677, 1.736, 8.09], [6.054, 4.091, 9.791], [8.435, 2.931, 6.844], [0.026, 8.449, 9.545], [8.574, 4.612, 9.702], [5.788, 3.67, 11.349], [4.114, 1.196, 10.898], [1.352, 7.004, 6.097], [7.817, 1.752, 5.86], [5.42, 7.312, 5.009], [9.778, 3.491, 6.144], [10.165, 0.725, 9.585], [3.579, 0.453, 5.654], [10.358, 4.019, 16.608], [2.006, 3.444, 6.034], [4.662, 8.713, 13.349], [9.753, 10.49, 5.502], [1.272, 7.04, 7.73], [5.438, 10.075, 13.024], [5.799, 8.831, 5.575], [4.233, 7.926, 11.968], [2.869, 7.014, 5.548], [4.212, 10.128, 10.619], [7.788, 0.97, 8.626], [6.238, 1.427, 8.414], [0.658, 9.84, 5.999], [0.875, 6.069, 10.139], [2.009, 0.063, 5.444], [7.065, 3.924, 12.268], [0.725, 9.852, 7.608], [7.79, 0.48, 10.176], [0.375, 3.57, 10.468], [3.978, 0.544, 7.232], [3.627, 3.347, 5.856], [4.002, 8.525, 10.491], [1.502, 10.128, 10.692], [5.976, 8.555, 7.168], [4.214, 4.76, 5.258], [7.401, 4.099, 7.367], [3.357, 8.039, 16.566], [9.507, 0.047, 12.183], [3.833, 1.852, 9.452], [1.219, 7.39, 9.298], [1.241, 4.596, 9.57], [9.206, 0.896, 10.87], [1.494, 4.305, 13.157], [0.604, 9.952, 9.296], [9.477, 4.97, 12.174], [4.566, 9.791, 5.093], [4.319, 6.324, 5.753], [7.69, 7.866, 16.298], [2.75, 4.275, 9.966], [7.037, 4.266, 22.37], [9.624, 2.512, 23.469], [4.374, 9.515, 23.462], [9.598, 2.225, 15.991], [9.626, 9.512, 23.466], [8.477, 0.766, 23.894], [5.628, 6.013, 21.886], [2.906, 6.014, 22.081], [1.79, 4.265, 22.373], [3.054, 4.595, 17.725], [0.279, 1.497, 17.601], [0.626, 2.43, 19.649], [9.623, 6.011, 23.468], [5.668, 4.268, 23.845], [9.66, 7.878, 19.87], [9.499, 3.602, 19.078], [0.418, 7.767, 23.835], [2.186, 6.502, 14.729], [4.245, 4.758, 19.191], [1.79, 7.766, 22.365], [2.798, 0.437, 16.466], [8.476, 4.265, 23.897], [1.055, 8.818, 15.242], [0.417, 4.261, 23.843], [2.653, 7.984, 9.771], [1.493, 0.692, 20.249], [8.177, 7.678, 18.445], [3.663, 1.4, 17.922], [7.79, 10.315, 14.638], [7.039, 7.76, 22.367], [1.728, 7.731, 20.264], [2.903, 2.517, 22.085], [6.701, 9.34, 18.099], [2.41, 2.772, 18.626], [9.514, 5.937, 14.593], [0.379, 2.507, 21.887], [0.965, -0.114, 16.598], [8.158, 6.011, 22.075], [6.976, 7.758, 20.198], [5.624, 2.523, 21.885], [7.04, 0.765, 22.367], [2.903, 9.516, 22.073], [10.465, 9.801, 19.792], [5.666, 0.767, 23.834], [2.887, 8.139, 18.564], [5.636, 9.417, 19.78], [8.477, 7.758, 23.894], [8.046, 1.344, 16.936], [8.153, 2.517, 22.08], [3.227, 7.769, 23.892], [6.711, 0.611, 20.26], [4.374, 2.517, 23.471], [9.388, 9.361, 17.729], [1.788, 0.765, 22.367], [3.731, 3.002, 16.523], [3.227, 0.764, 23.892], [5.601, 2.0, 17.996], [0.376, 9.516, 21.881], [5.668, 7.766, 23.838], [5.717, 5.885, 19.768], [6.0, 6.745, 15.988], [3.226, 4.268, 23.902], [4.375, 6.016, 23.471], [0.509, 6.209, 19.758], [5.626, 9.511, 21.878], [6.711, 5.243, 14.931], [0.69, 7.821, 12.604], [1.264, 4.37, 20.225], [0.383, 6.01, 21.888], [9.418, 1.012, 19.839], [0.417, 0.76, 23.841], [8.15, 9.512, 22.085], [2.743, 3.686, 11.858], [7.85, 9.889, 16.538], [7.519, 2.299, 19.278], [10.605, 0.848, 14.97], [0.646, 6.052, 13.54], [2.95, 1.707, 11.93], [8.212, 4.708, 13.753], [1.908, 6.248, 18.19], [5.72, 2.119, 14.464], [6.617, 6.361, 18.02], [0.967, 9.808, 12.878], [5.392, 7.773, 14.416], [4.504, 7.625, 19.594], [6.997, 1.092, 13.264], [5.506, 2.0, 11.38], [4.588, 5.372, 16.564], [3.158, 8.981, 14.006], [5.802, 3.364, 16.147], [4.542, 4.384, 12.067], [6.94, 4.306, 20.2], [3.964, 10.073, 18.901], [1.333, 9.378, 18.323], [7.824, 3.923, 17.238], [8.466, 2.86, 14.412]]}, "run_times": ["melt and quench of 2 cells with the learned potential PET-MAD, 64 runs (168 atoms): 2,200 to 5,643 s each on 4 vCPUs (AMD EPYC, Intel Xeon).", "r²SCAN relaxation, 127 runs (168 atoms): 482 to 7,716 s each on 16 vCPUs (AMD EPYC, Intel Xeon).", "HSE06 single point, 4 runs (168 atoms): 494 to 1,278 s each on 16 vCPUs (AMD EPYC, Intel Xeon)."]}